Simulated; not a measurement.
{"formula": "TaVFe4", "space_group": "F-43m", "property": "optical response and colour of a metal", "method": {"name": "r²SCAN", "program": "dft", "known_error": "In our tests on 21 metals, its reflectance near 633 nm missed the measured one by 4 percentage points in the median, but by 19 to 28 in copper, TiN and AuAl₂, and in an earlier test by 38 in VN."}, "notes": ["The spectrum is that of independent particles, without local fields or spin–orbit coupling. The free electrons' damping isn't calculated, but taken as 0.1 eV. The transitions between bands are smeared by 0.1 eV, and their lifetimes, which would smooth peaks and dips, are left out.", "A reflectance is a flat surface's at normal incidence, and the colour is that of its mirror reflection in daylight. They and ε are means over polarisations. The film is free-standing and has that mean ε, and the sunlight is AM1.5G. The sphere is far smaller than the wavelength, and a value for a range is a mean over photon energy.", "These are the figures of the magnetic order that is given, and can change much with that order. The plasma energy and colour can be far off if the moments are false.", "The lowest plasmon is taken as the first energy at which ε₁ rises through zero with an ε₂ under 2, or under 5 if that zero is sharp. The strongest peak of energy loss can lie far higher. Over 8 eV ε₁ often grazes zero, so the plasmon can be many eV wide, and another zero could have counted. Its energy hasn't been tested against measurement.", "The remaining notes are on the crystal's structure and ground state.", "r²SCAN puts the magnetic metals Cr, Fe and Co too low in energy beside many of their compounds, so one that has been made can seem unstable, most of all where that element is among its competing phases.", "r²SCAN can give a metal moments that are too large, or that the real one lacks, and can choose the wrong order."], "values": {"unscreened_plasma_energy_of_free_electrons_eV": 3.13, "lowest_plasmon_eV": 9.69, "interband_onset_eV": null, "reflectance_percent": {"450 nm": 56, "550 nm": 60, "633 nm": 63, "650 nm": 64}, "permittivity_at_633_nm": {"ε1": -4.1, "ε2": 30}, "interband_ε2": {"0.5 eV": 79, "0.75 eV": 52, "1 eV": 39, "1.25 eV": 38, "1.5 eV": 42, "2 eV": 29, "3 eV": 17, "5 eV": 9.8}, "plasmonic_quality_−ε1/ε2_at_633_nm": 0.14, "colour_CIELAB": {"L*": 82, "a*": 0, "b*": 4, "C*": 4}, "sunlight_absorbed_by_an_opaque_piece_percent": 39, "daylight_through_a_10_nm_film_percent": 16, "absorption_of_a_small_sphere_in_water_um2_per_um3": {"400 to 700 nm": 12, "700 to 1350 nm": 3.4}, "mean_interband_ε2_from_800_to_2500_nm": 47}, "structure": {"cell": {"a": 6.761}, "sites": [["Ta", "4a", 0, 0, 0], ["V", "4c", 0.25, 0.25, 0.25], ["Fe", "16e", 0.6248, 0.6248, 0.6248]], "relaxed_in": "r²SCAN", "starting_structure": "a calculated one from the Alexandria database"}, "ground_state": {"method": "r²SCAN", "program": "dft", "energy_above_hull_meV_per_atom": 100, "magnetic_order": "ferrimagnetic"}, "notes_on_the_results": {"notes": ["The mean ε₁ first rises through zero at 0.82 eV, but with an ε₂ of 49 that is too damped to count as a plasmon. The lowest zero that is sharp, or has little loss, is the plasmon at 9.69 eV.", "The mean ε₂ of the transitions between bands is already over 1 at 0.3 eV, the lowest energy that is looked at, so no onset is given. A clear window, in which it stays under 1 just above the plasmon, is looked for only where the plasmon lies under 5 eV.", "The absorption of a small sphere of it in water has no strong, clear peak between 0.5 and 5 eV, but rises to 48 μm² per μm³ by 5 eV. The sphere's plasmon needs ε₁ near −3.5 and a small ε₂."]}, "run_times": {"this_property": ["r²SCAN single point with independent-particle optics (6 atoms, 11×11×11 k-mesh, 106 bands, k·p interpolation between the k-points, spin-polarised): 99 s on 4 vCPUs (AMD EPYC)."]}}